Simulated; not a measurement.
{"formula": "Ca2Y2Rh3", "space_group": "R-3m", "property": "Bader charges", "method": {"name": "r²SCAN, with Bader's analysis of the density", "program": "our DFT code", "known_error": "In our tests on over 100 crystals, our DFT code's and VASP's mean charges of an element differed by 0.01 e in the median, and by about 0.3 e at most, in perchlorates, where our DFT code's match a calculation with all the electrons."}, "notes": ["Sites are numbered by element in the order of the structure's list, and are given only where an element's atoms differ by 0.05 e or more.", "A Bader charge is not an oxidation state: in a salt it's usually smaller, and in an alloy it also counts how the atoms share the space.", "Our own script averages the atoms' charges, and gives any maximum of the density on a bond between two like atoms of a non-metal or metalloid to those atoms.", "Electrons between the atoms, as in an electride, count as an atom's unless the density has a maximum there."], "structure": {"cell": {"a": 4.768, "c": 24.442}, "sites": [["Ca", "6c", 0, 0, 0.126], ["Y", "6c", 0, 0, 0.3757], ["Rh", "3a", 0, 0, 0], ["Rh", "6c", 0, 0, 0.2586]], "relaxed_in": "r²SCAN", "starting_structure": "a calculated one from the Alexandria database"}, "values": {"mean_charges_e": {"Ca": 1.25, "Y": 1.54, "Rh": -1.86}, "charges_of_unlike_sites_e": {"Rh1": -1.4, "Rh2": -2.08}, "mean_basin_volumes_Å3": {"Ca": 15.9, "Y": 15.9, "Rh": 32.3}}, "ground_state": {"method": "r²SCAN", "program": "our DFT code", "energy_above_hull_meV_per_atom": 54, "magnetic_order": "none"}, "run_times": {"this_property": ["Our DFT code, r²SCAN single point with Bader charges (7 atoms, 578 k-points): 19 s on 4 vCPUs (AMD EPYC)."]}}